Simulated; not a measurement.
{"formula": "Ce2SbO2", "space_group": "I4/mmm", "property": "electric field gradients and quadrupole couplings", "method": {"name": "r²SCAN", "program": "dft", "known_error": "In our tests on 74 crystals, none a known magnet or with a U, 83 quadrupole couplings lay typically 10% from the measured ones, but small ones can be far off, and in four salts with nearly degenerate d orbitals Fe's Mössbauer splittings were mostly 1.6 to 3 times too large."}, "notes": ["The gradients are for atoms at rest. Vzz is the tensor's principal value of largest size. A coupling is the size of eQVzz/h, for the isotope's tabulated quadrupole moment Q (Stone, IAEA, INDC(NDS)-0833, 2021).", "Spin–orbit coupling is left out, which can move the gradients at and beside Ce and Sb. In our tests it moved some heavy elements' by next to nothing, and Bi's in Bi₂Se₃ by over half.", "The gradients are those of the magnetic state, whose order, uneven filling of the orbitals or slight distortion can give a site a gradient or an asymmetry that the structure's symmetry forbids. Where it makes a site's atoms differ, the largest is given. An NQR line leaves out the hyperfine field of that order, which would split it.", "The remaining notes are on the crystal's structure and ground state.", "r²SCAN leaves the 4f electron of trivalent Ce at the Fermi level, which can make an insulator a metal. A partly filled 4f shell has several states in r²SCAN, and a calculation can end in one that is up to 0.1 eV per atom above the lowest.", "Without a U, r²SCAN can turn an insulating oxide or halide with moments into a metal.", "r²SCAN can give a metal moments that are too large, or that the real one lacks, and can choose the wrong order."], "caution": "Some of these results are doubtful; see the notes after them.", "values": {"sites": {"Ce": {"Vzz_1e21_V_per_m2": null}, "Sb": {"Vzz_1e21_V_per_m2": -15.8, "asymmetry": 0.9, "Vzz_axis": "at 50° to its shortest bond (to Ce)", "isotope": "121Sb", "quadrupole_coupling_size_MHz": 207, "highest_NQR_line_MHz": 55.6}, "O": {"Vzz_1e21_V_per_m2": 0.45, "asymmetry": 0.48, "isotope": "17O", "quadrupole_coupling_size_MHz": 0.278, "highest_NQR_line_MHz": 0.08}}}, "structure": {"cell": {"a": 3.99, "c": 13.073}, "sites": [["Ce", "4e", 0, 0, 0.3431], ["Sb", "2a", 0, 0, 0], ["O", "4d", 0, 0.5, 0.25]], "relaxed_in": "r²SCAN", "starting_structure": "a calculated one from the Materials Project"}, "ground_state": {"method": "r²SCAN", "program": "dft", "energy_above_hull_meV_per_atom": 0, "magnetic_order": "ferromagnetic", "kind_of_order_is_decided_in_this_method": false}, "notes_on_the_results": {"notes": ["In 10²¹ V/m², Vzz comes out as −2.8 (asymmetry 0.84) at Ce. That isn't given as a value, since the f shell may be partly filled, and this calculation can't be relied on for which of its orbitals are filled.", "By Löwdin's projections, Sb's p orbital along the axis of Vzz holds 1.36 electrons, and the two across it 1.24 each on average. These counts move charge from anions to cations, so they compare only between sites with like neighbours, and to about 0.03 electron. In our tests an imbalance of under 0.2 electron followed the gradient poorly.", "At O, a coarser mesh of k-points may change the gradient by up to a quarter, or by 0.04 × 10²¹ V/m² where it is small.", "Where the asymmetry is near 1, Vzz's sign and axis say little.", "The remaining notes are on the crystal's structure and ground state.", "The magnetic order is undecided, since an order that lay near or below parallel spins in rougher runs has no final run on this structure.", "A distortion to a lower symmetry strains the crystal by up to 1.5% and shifts atoms by up to 0.03 Å, which is averaged out in the structure that is given."]}, "run_times": {"this_property": ["r²SCAN single point with electric field gradients, 2 runs (10 atoms, spin-polarised): 2.7 min (972 k-points) and 5.6 min (1,920 k-points) on 16 vCPUs (AMD EPYC).", "r²SCAN single point (10 atoms, 588 k-points, spin-polarised): 1.8 min on 16 vCPUs (AMD EPYC).", "Together these used 2.7 vCPU-hours."]}}